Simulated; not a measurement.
{"formula": "La2RhIr3Sb4", "space_group": "P-4m2", "property": "Mössbauer parameters", "of": {"nucleus": "121Sb"}, "method": {"name": "r²SCAN", "program": "dft", "known_error": "In our tests its isomer shifts missed 16 measured ones by 0.5 mm/s on average, and its quadrupole couplings missed 83 measured ones of various elements, three of them Sb's, by 10% in the median."}, "notes": ["The parameters are for atoms at rest. Velocities are for the γ ray of 37.13 keV. The coupling is eQVzz, for the ground level's tabulated quadrupole moment Q of −543 mb (Stone, IAEA, INDC(NDS)-0833, 2021). A site's number counts its element's sites in the structure's order.", "The hyperfine field rests on the calculated magnetic order, leaves out its orbital and dipolar parts, and isn't given as a value. At Sb in Pd₂MnSb it was 15% too large (Phys. Rev. C 13, OSTI 7362589).", "The isomer shift is against InSb, from the density at the nucleus by a straight line that is fitted to the measured shifts of 16 sites. In our tests that line put InSb itself at +0.47 mm/s, and not at zero. How well it ranks similar crystals hasn't been tested.", "Spin–orbit coupling is left out, which can move the gradients at and beside Ir and Sb. In our tests it moved some heavy elements' by next to nothing, and Bi's in Bi₂Se₃ by over half.", "The gradients are those of the magnetic state, whose order, uneven filling of the orbitals or slight distortion can give a site a gradient or an asymmetry that the structure's symmetry forbids.", "The remaining notes are on the crystal's structure and ground state.", "The magnetic orders were compared without spin–orbit coupling, which is strong on Rh, and can change which is lowest."], "caution": "The crystal's structure or ground state is in some doubt; see the notes after the results.", "values": {"sites": {"Sb1": {"isomer_shift_mm_per_s": 2.08, "quadrupole_coupling_mm_per_s": 4.72, "Vzz_1e21_V_per_m2": -10.8, "asymmetry": 0, "Vzz_axis": "along c", "contact_hyperfine_field_T": null}, "Sb2": {"isomer_shift_mm_per_s": 2.16, "quadrupole_coupling_mm_per_s": 4.53, "Vzz_1e21_V_per_m2": -10.3, "asymmetry": 0, "Vzz_axis": "along c", "contact_hyperfine_field_T": null}, "Sb3": {"isomer_shift_mm_per_s": 2.4, "quadrupole_coupling_mm_per_s": 1.17, "Vzz_1e21_V_per_m2": -2.66, "asymmetry": 0.0, "Vzz_axis": "along c (towards a neighbouring Ir)", "contact_hyperfine_field_T": null}}, "mean_isomer_shift_mm_per_s": 2.26}, "structure": {"cell": {"a": 4.585, "c": 10.428}, "sites": [["La", "2g", 0, 0.5, 0.2478], ["Rh", "1a", 0, 0, 0], ["Ir", "1b", 0.5, 0.5, 0], ["Ir", "2g", 0, 0.5, 0.6202], ["Sb", "1c", 0.5, 0.5, 0.5], ["Sb", "1d", 0, 0, 0.5], ["Sb", "2g", 0, 0.5, 0.8695]], "relaxed_in": "r²SCAN", "starting_structure": "a calculated one from the Alexandria database"}, "ground_state": {"method": "r²SCAN", "program": "dft", "energy_above_hull_meV_per_atom": 6, "magnetic_order": "antiferromagnetic", "kind_of_order_is_decided_in_this_method": false}, "notes_on_the_results": {"notes": ["At Sb1 the calculation gives a contact hyperfine field of zero.", "At Sb2 the calculation gives a contact hyperfine field of zero.", "At Sb3 the calculation gives a contact hyperfine field of size 6.8 T.", "By Löwdin's projections, Sb1's valence shell holds 1.53 s and 3.35 p electrons, of which the p orbital along the axis of Vzz holds 1.22 electrons, and the two across it 1.06 each on average; Sb2's valence shell holds 1.52 s and 3.36 p electrons, of which the p orbital along the axis of Vzz holds 1.22 electrons, and the two across it 1.07 each on average; Sb3's valence shell holds 1.51 s and 3.44 p electrons, of which the p orbital along the axis of Vzz holds 1.14 electrons, and the two across it 1.15 each on average. These counts move charge from anions to cations, so they compare only between sites with like neighbours, and to about 0.03 electron. In our tests an imbalance of under 0.2 electron followed the gradient poorly. In a few test crystals an s electron was worth about −19 mm/s of shift, and a p electron +1.", "The remaining notes are on the crystal's structure and ground state.", "The magnetic order is undecided, since the lowest states are too close to rank with confidence. DFT often gives a metal weak moments that the real one lacks, so this one's may not be real."]}, "run_times": {"this_property": ["r²SCAN single point with electric field gradients, 2 runs (20 atoms, spin-polarised): 82 s (256 k-points) and 1.9 min (484 k-points) on 16 vCPUs (AMD EPYC).", "r²SCAN single point (20 atoms, 256 k-points, spin-polarised): 86 s on 16 vCPUs (AMD EPYC).", "Together these used 76 vCPU-minutes."]}}